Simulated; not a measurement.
{"formula": "K4MnRu4(CO3)8·8H2O", "space_group": "P-1", "property": "band gap and magnetic moments under pressure", "method": {"name": "r²SCAN+U+rVV10 (U = 1.7 eV on Mn), from cells of slightly less and more volume with the shape and atoms relaxed, at 0 K", "program": "dft", "known_error": "In our tests of r²SCAN on nine mostly stiff crystals without moments, the gap's dE/d ln V was on average 1.0 eV from the measured one and its dE/dP 7 meV per GPa, though a soft crystal's error per GPa can be many times that, and those tests say nothing of a magnet's slopes."}, "notes": ["The remaining notes are on the crystal's structure and ground state.", "r²SCAN+U+rVV10 can choose the wrong magnetic order, or give one to a crystal that really has none."], "caution": "The crystal's structure or ground state is in some doubt; see the notes after the results.", "values": {"gap_slope_with_pressure_meV_per_GPa": null, "gap_slope_with_log_volume_eV": null, "least_direct_gap_slope_with_log_volume_eV": null, "log_moment_slope_with_log_volume": null, "hydrostatic_bulk_modulus_GPa": null}, "structure": {"cell": {"a": 8.611, "b": 8.868, "c": 9.786, "alpha": 91.09, "beta": 109.57, "gamma": 91.75}, "sites": [["K", "2i", 0.1495, 0.8532, 0.6716], ["K", "2i", 0.1963, 0.6043, 0.2697], ["Mn", "1a", 0, 0, 0], ["Ru", "2i", 0.4571, 0.0523, 0.586], ["Ru", "2i", 0.462, 0.4507, 0.0892], ["H", "2i", 0.0214, 0.3047, 0.0709], ["H", "2i", 0.107, 0.2039, 0.6584], ["H", "2i", 0.0882, 0.3499, 0.5738], ["H", "2i", 0.1402, 0.2815, 0.9809], ["H", "2i", 0.2709, 0.5234, 0.6267], ["H", "2i", 0.3154, 0.0523, 0.9925], ["H", "2i", 0.3048, 0.9373, 0.1079], ["H", "2i", 0.3176, 0.4052, 0.5303], ["C", "2i", 0.1891, 0.973, 0.3243], ["C", "2i", 0.1889, 0.5818, 0.8711], ["C", "2i", 0.4094, 0.2412, 0.8441], ["C", "2i", 0.4567, 0.261, 0.3634], ["O", "2i", 0.0252, 0.2747, 0.6088], ["O", "2i", 0.0394, 0.2421, 0.9922], ["O", "2i", 0.0445, 0.6211, 0.8078], ["O", "2i", 0.051, 0.992, 0.2306], ["O", "2i", 0.2187, 0.0156, 0.4583], ["O", "2i", 0.2289, 0.5163, 0.9954], ["O", "2i", 0.2316, 0.4747, 0.5308], ["O", "2i", 0.2561, 0.9609, 0.0055], ["O", "2i", 0.3049, 0.908, 0.2879], ["O", "2i", 0.3026, 0.6085, 0.8125], ["O", "2i", 0.355, 0.1231, 0.7656], ["O", "2i", 0.3909, 0.2525, 0.9708], ["O", "2i", 0.4071, 0.3747, 0.2882], ["O", "2i", 0.4418, 0.2546, 0.4916], ["O", "2i", 0.4769, 0.8496, 0.6831], ["O", "2i", 0.4821, 0.3496, 0.7995]], "relaxed_in": "r²SCAN+U+rVV10 (U = 1.7 eV on Mn)", "starting_structure": "a measured one from the Crystallography Open Database"}, "ground_state": {"method": "r²SCAN+U+rVV10", "program": "dft", "energy_above_hull_meV_per_atom": 3, "band_gap_eV": 0.86, "magnetic_order": "ferromagnetic", "kind_of_order_is_decided_in_this_method": false}, "notes_on_the_results": {"notes": ["Under pressure the cell's shape doesn't follow smoothly, so the numbers that follow may be far off, and don't count as results. With 2% less and more volume (steps of 0.02 in ln V), and the shape and atoms relaxed, in the same magnetic order, the pressure changes by +0.25 and −1.12 GPa, which is a bulk modulus of 34.2 GPa. Each 1% of volume changes a by 1.04%, b by −0.10% and c by 0.58%, and the angles too. The r²SCAN+U+rVV10 gap changes by −43 meV when squeezed and by +11 meV when stretched. Those make no single slope. The squeezed side alone gives a dE/d ln V of 2.14 eV and the stretched side 0.56, and neither counts as a result. The least direct gap changes by −40 meV when squeezed and by +11 meV when stretched. Those make no single slope. The squeezed side alone gives a dE/d ln V of 1.99 eV and the stretched side 0.56, and neither counts as a result. The integral of the spin density's size, which is 0.18 μB per atom, changes by +0.02% when squeezed and by 0.00% when stretched, so d ln m/d ln V is 0.00. The net moment doesn't change.", "The remaining notes are on the crystal's structure and ground state.", "The magnetic order is undecided, since the lowest states are too close to rank with confidence.", "The crystal has moments on Ru, which has no U, and in our tests on such compounds the gap in r²SCAN+U+rVV10 was typically a third of HSE06's.", "The ground state leaves out spin–orbit coupling, which is strong on Ru, and can change or remove the moments, and with them the order and any gap."]}, "run_times": {"this_property": ["r²SCAN+U+rVV10 relaxation in a fixed cell, 11 runs (65 atoms, 72 k-points, spin-polarised): from 4.7 min (5 steps) to 14 min (10 steps) on 16 vCPUs, summing to 85 min.", "r²SCAN+U+rVV10 single point with band energies, 3 runs (65 atoms, 72 k-points, spin-polarised): from 2.4 min (bands at 68 k-points) to 3.0 min (bands at 66 k-points) on 16 vCPUs (Intel Xeon), summing to 7.9 min.", "Together these used 25 vCPU-hours."]}}